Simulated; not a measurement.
{"formula": "Cu3Au3Zn8", "space_group": "P-1", "property": "plasma frequency and Fermi velocity", "method": {"name": "r²SCAN", "program": "The DFT code and BoltzTraP2 26.3.1", "known_error": "In our tests on 28 metals, its plasma frequencies missed the measured ones by 13% in the median and were mostly too high, most of all in the magnets Fe and FeSn, at 1.7 and 2.6 times the measured."}, "notes": ["BoltzTraP2 interpolated the bands from 11442 irreducible k-points. The sums over the Fermi surface are at 300 K, without spin–orbit coupling. The plasma frequency is Drude's, unscreened. All electrons are taken to have one mean free path λ, which isn't calculated. Correlations that make electrons heavier are left out."], "structure": {"cell": {"a": 4.271, "b": 6.79, "c": 7.576, "alpha": 93.73, "beta": 97.68, "gamma": 104.75}, "sites": [["Cu", "1a", 0, 0, 0], ["Cu", "2i", 0.4045, 0.8538, 0.1795], ["Au", "1g", 0, 0.5, 0.5], ["Au", "2i", 0.2497, 0.74, 0.8364], ["Zn", "2i", 0.0371, 0.0531, 0.6687], ["Zn", "2i", 0.2033, 0.3613, 0.9423], ["Zn", "2i", 0.4209, 0.5064, 0.2881], ["Zn", "2i", 0.4816, 0.8218, 0.5282]], "relaxed_in": "r²SCAN", "starting_structure": "a calculated one from the Alexandria database"}, "values": {"plasma_frequency_eV": 6.16, "rms_fermi_velocity_1e5_m_per_s": 9.09, "resistivity_times_mean_free_path_1e-16_ohm_m2": 12.5, "lowest_plasma_frequency_eV": 5.4, "highest_plasma_frequency_eV": 6.97, "resistivity_times_mean_free_path_along_best_axis_1e-16_ohm_m2": 10.1, "resistivity_times_mean_free_path_along_worst_axis_1e-16_ohm_m2": 15.6}, "ground_state": {"method": "r²SCAN", "program": "dft", "energy_above_hull_meV_per_atom": 107, "magnetic_order": "none"}, "notes_on_the_results": {"notes": ["The plasma frequency is 6.97 eV at 26° from [10−1], 6.00 at 8° from [1−11] and 5.40 at 26° from [110], with a root mean square of 6.16. On their own k-mesh, these sums have 0.26 states per eV and atom at the Fermi level.", "The resistivity times λ is 10.1 × 10⁻¹⁶ Ω m² at 27° from [1−1−1], 12.9 at 7° from [1−11] and 15.6 at 25° from [111], with a harmonic mean of 12.5."]}, "run_times": {"this_property": ["r²SCAN single point with band energies, 24 runs (14 atoms, 240 k-points): from 40 s (bands at 193 k-points) to 87 s (bands at 953 k-points) on 16 vCPUs (Intel Xeon), summing to 24 min.", "BoltzTraP2, band interpolation and Boltzmann transport, 3 runs (14 atoms, 8 bands): from 16 s (193 irreducible k-points) to 30 s (1,442 irreducible k-points) on 4 vCPUs (AMD EPYC), summing to 68 s.", "BoltzTraP2, band interpolation and Boltzmann transport, 2 runs (14 atoms, 8 bands): 42 s (3,844 irreducible k-points) and 5.8 min (11,442 irreducible k-points) on 32 vCPUs (AMD EPYC).", "Together these used 10 vCPU-hours."]}}